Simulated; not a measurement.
{"material": "amorphous Sn₅₄Zn₂₃Zr₁₄W₉ oxide", "nominal_atomic_percent": {"O": 65.03, "Sn": 18.88, "W": 3.15, "Zn": 8.04, "Zr": 4.9}, "how_its_cells_were_made": "The learned potential PET-MAD-S 1.6 cooled 6 melts of about 100 atoms (starting temperature 3400 to 3800 K) at 74 to 84 K/ps, with its pressure corrected to DFT's, to 45% of their starting temperature, and then to 300 K in a few ps. VASP, in r²SCAN+rVV10 without spin, then relaxed each glass's atoms and volume at 0 K. Springs kept the hot anions from pairing. So fast a quench leaves more disorder than a real glass has, and the composition may really crystallise or unmix.", "cell": "Number 1 of 6. One cell's values scatter about the glass's.", "atoms_in_the_cell": {"O": 65, "Sn": 19, "W": 3, "Zn": 8, "Zr": 5}, "structure": {"method": "A learned potential's quench, last relaxed in r²SCAN+rVV10 by our DFT code.", "cubic_cell_side_angstrom": 10.845, "positions_angstrom": {"O": [[0.77, 3.75, 5.89], [6.12, 7.84, 8.41], [10.52, 1.0, 9.06], [9.21, 9.45, 2.34], [3.88, 7.26, 6.55], [4.88, 10.13, 9.25], [9.92, 7.42, 4.2], [4.24, 4.43, 10.34], [8.6, 7.31, 6.97], [0.03, 9.21, 7.36], [6.18, 2.76, 3.73], [0.82, 5.85, 3.16], [7.54, 6.63, 0.25], [10.83, 9.58, 0.29], [10.63, 1.02, 6.6], [4.45, 7.34, 3.47], [3.78, 4.54, 5.0], [7.12, 3.46, 0.34], [8.83, 8.17, 9.28], [1.17, 8.8, 2.99], [5.96, 5.3, 2.05], [0.48, 7.51, 9.49], [1.16, 4.29, 8.31], [2.96, 7.71, 9.43], [8.16, 9.05, 5.2], [0.17, 6.45, 6.92], [5.29, 9.7, 6.63], [9.9, 7.15, 1.22], [8.2, 10.54, 10.49], [9.16, 4.85, 5.81], [4.49, 2.14, 9.27], [1.71, 4.84, 10.67], [3.0, 9.72, 4.63], [2.34, 1.56, 5.14], [1.57, 7.07, 1.02], [9.7, 5.72, 8.92], [6.53, 9.02, 1.15], [4.93, 1.77, 6.42], [7.45, 7.32, 3.12], [7.7, 0.85, 2.48], [3.33, 4.42, 2.24], [7.26, 1.96, 9.21], [8.3, 10.35, 7.48], [7.93, 2.04, 6.2], [3.19, 9.67, 1.15], [9.77, 4.53, 0.89], [9.67, 1.61, 0.93], [2.41, 1.87, 7.86], [1.87, 2.23, 0.03], [6.56, 4.95, 5.21], [8.51, 4.79, 3.31], [1.12, 3.16, 3.26], [3.67, 1.24, 2.74], [9.53, 3.36, 7.96], [5.68, 1.02, 0.89], [1.89, 10.56, 9.71], [4.5, 7.19, 0.52], [2.9, 10.09, 7.37], [0.98, 0.64, 2.07], [5.74, 10.02, 3.75], [6.4, 5.09, 8.18], [10.7, 0.04, 4.31], [3.97, 4.24, 7.59], [9.52, 2.4, 3.87], [6.27, 7.36, 5.69]], "Sn": [[7.13, 8.86, 6.97], [1.16, 0.18, 7.85], [7.83, 5.03, 1.4], [5.78, 7.33, 1.98], [0.44, 1.97, 4.88], [7.61, 1.42, 0.38], [7.87, 3.38, 4.8], [5.15, 5.63, 6.55], [1.84, 8.76, 10.7], [0.47, 0.72, 0.02], [4.34, 0.63, 7.89], [3.24, 5.75, 0.75], [4.6, 8.65, 4.94], [2.5, 10.41, 2.89], [5.67, 1.01, 2.93], [9.71, 0.54, 2.67], [3.31, 2.91, 6.17], [10.84, 5.84, 10.63], [4.18, 8.51, 8.18]], "W": [[10.56, 4.57, 7.22], [0.1, 7.45, 2.75], [10.16, 7.67, 8.05]], "Zn": [[2.2, 4.74, 3.87], [5.06, 4.38, 3.45], [2.45, 2.58, 1.89], [9.67, 10.11, 5.78], [10.34, 3.99, 2.69], [5.0, 10.08, 0.34], [7.37, 6.51, 9.16], [7.54, 9.34, 3.37]], "Zr": [[5.87, 3.56, 9.42], [8.1, 6.59, 4.9], [8.73, 1.4, 7.9], [8.54, 8.8, 0.42], [2.66, 3.37, 9.41]]}}, "density": {"method": "The volume that VASP's r²SCAN+rVV10 gave after the learned potential's quench.", "known_error": "It was 4% from the measured density (root mean square) in 45 oxide glasses and dense films.", "g_per_cm3": 6.28}, "thermal_conductivity": {"method": "Calculated by the harmonic theory of Allen and Feldman, in r²SCAN+rVV10 without spin, by our plane-wave PAW DFT code. That relaxed the cell's atoms again at its volume, to 0.003 eV/Å, and found its force constants by perturbation theory, at 500 eV and Γ. They were interpolated to 4×4×4 wavevectors, with the long-ranged forces of the Born charges. A mode's diffusivity sums its couplings to the others by the heat flux, and we gave that sum's delta function a Gaussian's standard deviation of 1.1 meV, which is four spacings of the lower half of the modes. The modes have Bose–Einstein statistics, and the structure is frozen at every temperature. Anharmonicity, the long free paths of sound waves, any electrons' heat and a film's interfaces are left out.", "known_error": "It usually reads low, and it failed its check on films. For about 55 bulk oxide glasses at room temperature, it gave a median 0.8 of the measured value, and 0.65 to 1.1 for eight in ten. About a quarter of those were measured as diffusivities, which we multiplied by our own heat capacities. For 19 oxide and nitride films the median was 0.8 too, but that range was 0.5 to 1.6, and it predicted the changes between one laboratory's films no better than assuming none. In–Zn and In–Ga–Zn oxides read 0.45 to 0.75, and no oxide of Hf or Zr could be checked. Other temperatures are nearly unchecked, and the cold values can be much lower still, as Si₃N₄'s was at 100 K.", "at_300_k_w_per_m_k": 0.77, "along_x_y_and_z_at_300_k_w_per_m_k": [0.786, 0.762, 0.763], "by_temperature_w_per_m_k": {"100 K": 0.414, "150 K": 0.554, "200 K": 0.652, "250 K": 0.721, "300 K": 0.77, "400 K": 0.831, "500 K": 0.864, "600 K": 0.884}}, "dielectric_response": {"method": "Perturbation theory in r²SCAN+rVV10 by our DFT code, on a shifted 2×2×2 mesh, with the ions' part from the harmonic modes at Γ. One soft mode can dominate that part in a cell.", "known_error": "These weren't themselves checked against measurements. In 356 oxide cells both constants were a median 2% above those of a method in VASP, whose static constant erred by about 25% against measured oxides. That one was 1.6 to 1.8 times too high for five of nine films with much La or Zr, and only 0.4 to 0.6 of the four highest measured constants, those of Nb₂O₅, SrTa₂O₆, LaLuO₃ and a bismuth borate.", "electronic_dielectric_constant": 4.32, "static_dielectric_constant": 17.0, "mean_born_charges_e": {"O": -2.18, "Sn": 4.11, "W": 6.22, "Zn": 2.27, "Zr": 5.29}}, "run_times": ["r²SCAN+rVV10 relaxation, perturbation theory with a field and Allen–Feldman sums in our DFT code (100 atoms): 654 s on 16 vCPUs (AMD EPYC)."]}